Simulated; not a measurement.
{"formula": "FrTlS", "space_group": "Pnma", "property": "spin–orbit splittings at the band edges", "method": {"name": "r²SCAN with spin–orbit coupling", "program": "dft", "known_error": "In our tests on 11 semiconductors with no atom heavier than tellurium, r²SCAN's split-off energies were typically 5% under the measured ones (in Carrier and Wei, arXiv:cond-mat/0403409), while its gaps are usually too narrow, and its spin splittings have had only one test against measurement (Sakano et al., arXiv:1205.3005)."}, "notes": ["The bands, and so the gap, were made self-consistent with spin–orbit coupling, with no atom moved.", "The crystal has an inversion, which with time reversal keeps every level twofold, so no band's spins are split.", "Coordinates of k are in the reciprocal axes of the conventional cell.", "The remaining notes are on the crystal's structure and ground state.", "Nearly all the compounds of Fr from which the hull is built are copies of like elements' compounds, so a missing competing phase is likelier than usual.", "The gap in r²SCAN+rVV10 is typically 20 to 30% too narrow, by our tests."], "values": {"r²SCAN_gap_without_the_coupling_eV": 1.88, "r²SCAN_gap_with_the_coupling_eV": 1.83, "valence_top_at": "Γ", "conduction_bottom_at": "zone-boundary point k = (0.5, 0, 0.5)", "valence_spin_splitting_meV": 0, "valence_spin_splitting_coefficient_α_eV_Å": 0, "conduction_spin_splitting_meV": 0, "conduction_spin_splitting_coefficient_α_eV_Å": 0}, "structure": {"cell": {"a": 8.285, "b": 4.257, "c": 12.365}, "sites": [["Fr", "4c", 0.0242, 0.25, 0.1987], ["Tl", "4c", 0.3204, 0.25, 0.9515], ["S", "4c", 0.1539, 0.25, 0.6028]], "relaxed_in": "r²SCAN+rVV10", "starting_structure": "a guess, made by putting other elements into another crystal's structure, with its cell estimated from like compounds, by learned potentials and a fit to DFT's volumes"}, "ground_state": {"method": "r²SCAN+rVV10", "program": "dft", "energy_above_hull_meV_per_atom": 0, "magnetic_order": "none"}, "notes_on_the_results": {"notes": ["Without the coupling, neither edge is a threefold level that lies clear of the other bands, so no split-off energy is given."]}, "run_times": {"this_property": ["r²SCAN single point, 2 runs (12 atoms): 31 s (30 k-points) and 54 s (135 k-points) on 4 vCPUs (Intel Xeon).", "r²SCAN single point with band energies (12 atoms, 30 k-points, bands at 53 k-points): 21 s on 16 vCPUs (Intel Xeon).", "r²SCAN single point with band energies, 3 runs (12 atoms, 30 k-points): from 28 s (bands at 5 k-points) to 46 s (bands at 16 k-points) on 4 vCPUs (Intel Xeon), summing to 1.8 min.", "r²SCAN+SOC single point with band energies (12 atoms, 30 k-points, with a search for the band edges over many further k-points): 4.5 min on 16 vCPUs (AMD EPYC).", "Together these used 90 vCPU-minutes."]}}